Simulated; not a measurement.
{"formula": "Rb4GeSiTe6", "space_group": "P1", "property": "electric field gradients and quadrupole couplings", "method": {"name": "r²SCAN+rVV10", "program": "dft", "known_error": "In our tests on 74 crystals, 83 quadrupole couplings of various elements lay typically 10% from the measured ones, and within 25% four times in five, though small ones can be far off."}, "notes": ["The gradients are for atoms at rest. Vzz is the tensor's principal value of largest size. A coupling is the size of eQVzz/h, for the isotope's tabulated quadrupole moment Q (Stone, IAEA, INDC(NDS)-0833, 2021). A site's number counts its element's sites in the structure's order.", "Spin–orbit coupling is left out, which can move the gradients at and beside Te. In our tests it moved some heavy elements' by next to nothing, and Bi's in Bi₂Se₃ by over half.", "The remaining notes are on the crystal's structure and ground state.", "Without spin–orbit coupling, a narrow gap in r²SCAN+rVV10 of a compound of Sb, Te, Hg or Tl can be too wide as well as too narrow."], "caution": "Some of these results are doubtful; see the notes after them.", "values": {"sites": {"Rb1": {"Vzz_1e21_V_per_m2": 2.9, "asymmetry": 0.86, "Vzz_axis": "at 60° to its shortest bond (to Te)", "isotope": "87Rb", "quadrupole_coupling_size_MHz": 9.35, "highest_NQR_line_MHz": 5.22}, "Rb2": {"Vzz_1e21_V_per_m2": 2.57, "asymmetry": 0.56, "Vzz_axis": "at 55° to its shortest bond (to Te)", "isotope": "87Rb", "quadrupole_coupling_size_MHz": 8.3, "highest_NQR_line_MHz": 4.36}, "Rb3": {"Vzz_1e21_V_per_m2": 2.38, "asymmetry": 0.72, "Vzz_axis": "at 58° to its shortest bond (to Te)", "isotope": "87Rb", "quadrupole_coupling_size_MHz": 7.68, "highest_NQR_line_MHz": 4.16}, "Rb4": {"Vzz_1e21_V_per_m2": 2.69, "asymmetry": 0.97, "isotope": "87Rb", "quadrupole_coupling_size_MHz": 8.68, "highest_NQR_line_MHz": 4.98}, "Ge": {"Vzz_1e21_V_per_m2": -6.51, "asymmetry": 0.91, "isotope": "73Ge", "quadrupole_coupling_size_MHz": 30.8, "highest_NQR_line_MHz": 4.78}, "Si": {"Vzz_1e21_V_per_m2": 2.49, "asymmetry": 0.94}, "Te1": {"Vzz_1e21_V_per_m2": -53.0, "asymmetry": 0.55}, "Te2": {"Vzz_1e21_V_per_m2": 53.5, "asymmetry": 0.16}, "Te3": {"Vzz_1e21_V_per_m2": 64.6, "asymmetry": 0.12}, "Te4": {"Vzz_1e21_V_per_m2": -52.4, "asymmetry": 0.54}, "Te5": {"Vzz_1e21_V_per_m2": 66.7, "asymmetry": 0.06}, "Te6": {"Vzz_1e21_V_per_m2": 55.0, "asymmetry": 0.08}}}, "structure": {"cell": {"a": 7.463, "b": 7.998, "c": 9.471, "alpha": 73.16, "beta": 71.96, "gamma": 66.48}, "sites": [["Rb", "1a", 0, 0, 0], ["Rb", "1a", 0.2583, 0.3425, 0.1993], ["Rb", "1a", 0.4581, 0.7371, 0.4377], ["Rb", "1a", 0.7192, 0.073, 0.637], ["Ge", "1a", 0.7229, 0.594, 0.0037], ["Si", "1a", 0.9961, 0.4814, 0.6349], ["Te", "1a", 0.0852, 0.5791, 0.8378], ["Te", "1a", 0.2017, 0.1602, 0.6025], ["Te", "1a", 0.513, 0.9251, 0.0337], ["Te", "1a", 0.6425, 0.4915, 0.7906], ["Te", "1a", 0.7377, 0.3424, 0.2393], ["Te", "1a", 0.982, 0.7247, 0.4038]], "relaxed_in": "r²SCAN+rVV10", "starting_structure": "a calculated one from the Open Quantum Materials Database"}, "ground_state": {"method": "r²SCAN+rVV10", "program": "dft", "energy_above_hull_meV_per_atom": 19, "magnetic_order": "none"}, "notes_on_the_results": {"notes": ["Where the asymmetry is near 1, Vzz's sign and axis say little."]}, "run_times": {"this_property": ["r²SCAN+rVV10 single point with electric field gradients (12 atoms, 90 k-points): 13 s on 16 vCPUs (AMD EPYC)."]}}